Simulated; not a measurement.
{"formula": "ScTi2SnC", "space_group": "P4/mmm", "property": "relaxed structure and formation energy", "method": {"name": "r²SCAN", "program": "dft", "known_error": "On alloys and other crystals with few anions or none in our tests, it missed measured formation enthalpies by 0.05 eV per atom and volumes by 1.5% on average. Its competing phases and elements may have used any of our builds. Put on one zero, their energies agreed within 0.13 meV per atom in nine of ten, but about one magnetic run in fifty ended in another state."}, "notes": ["A learned potential took the relaxation's first steps, and DFT finished it. No distortion of lower symmetry was looked for, except any that an order of spins or orbitals brings, so the crystal may be unstable against one.", "The values with spin–orbit coupling rest on a further run, with no atom moved and the spins started along c. All the others leave it out.", "The hull is built from a list of measured and predicted phases of these elements, in the same method. Most of those were relaxed by a learned potential and then loosely by DFT, which in a few left the potential's cell as it was.", "In our tests the cohesive energies of 22 transition metals missed by 0.4 eV per atom on average, and a compound carries its elements' errors in proportion.", "The states at the Fermi level are averaged over about 0.1 eV.", "Our list of phases has no other structure of this formula, so none was compared.", "r²SCAN puts grey tin, the reference for Sn, about 0.1 eV per atom too far below white tin, the metal (against the real difference in Mehl et al., arXiv:2010.07168). So a metal's formation energy can be about 0.1 eV too high for each Sn atom, as our fit to measured intermetallics also finds, with a wide scatter. That changes its energy above the hull only where elemental Sn is a competing phase."], "caution": "Some of these results are doubtful; see the notes after them.", "values": {"formation_energy_eV_per_atom": -0.705, "energy_above_hull_meV_per_atom": 84, "cohesive_energy_eV_per_atom": 5.56, "band_gap_eV": 0.0, "states_at_fermi_level_per_eV_per_atom": 0.6, "unenhanced_sommerfeld_coefficient_mJ_per_K2_per_mol_of_atoms": 1.42, "density_g_per_cm3": 5.53, "volume_Å3_per_atom": 16.31, "magnetic_order": "ferrimagnetic", "kind_of_order_is_decided_in_this_method": true, "net_moment_μB_per_formula_unit": 0.76, "formation_energy_with_spin_orbit_eV_per_atom": -0.706, "band_gap_with_spin_orbit_eV": 0.0, "states_at_fermi_level_with_spin_orbit_per_eV_per_atom": 0.6, "dimensions_of_bonding": 3, "is_polar": false, "nearest_neighbours_Å": {"Ti–C": 2.12, "Sc–C": 2.26, "Sc–Sn": 3.0}, "neighbours": {"Sc": "2 C at 2.26 Å (180° apart), 4 Sn at 3.00 Å and 8 Ti at 3.10 Å", "Ti": "2 C at 2.12 Å (180° apart), 4 Ti at 3.00 Å, 4 Sc at 3.10 Å and 4 Sn at 3.10 Å", "Sn": "4 Sc at 3.00 Å and 8 Ti at 3.10 Å [cuboctahedron]", "C": "4 Ti at 2.12 Å and 2 Sc at 2.26 Å [CTi₄Sc₂ octahedron]"}, "lowest_mixture_of_other_formulas": [{"formula": "Ti3SnC", "space_group": "Cmcm", "share_of_atoms": 0.333, "formation_energy_eV_per_atom": -0.708, "structure_is_from": "Alexandria"}, {"formula": "Sc5Sn3", "space_group": "P6_3/mcm", "share_of_atoms": 0.32, "formation_energy_eV_per_atom": -0.753, "structure_is_from": "the Materials Project"}, {"formula": "Ti3C2", "space_group": "Fddd", "share_of_atoms": 0.267, "formation_energy_eV_per_atom": -0.903, "structure_is_from": "Alexandria"}, {"formula": "Ti3SnC2", "space_group": "P6_3/mmc", "share_of_atoms": 0.08, "formation_energy_eV_per_atom": -0.892, "structure_is_from": "the Materials Project"}], "energy_above_that_mixture_meV_per_atom": 84}, "structure": {"cell": {"a": 4.248, "c": 4.518}, "sites": [["Sc", "1a", 0, 0, 0], ["Ti", "2e", 0, 0.5, 0.5], ["Sn", "1c", 0.5, 0.5, 0], ["C", "1b", 0, 0, 0.5]], "relaxed_in": "r²SCAN", "before_relaxation": {"source": "a calculated one from the Alexandria database", "space_group": "P4/mmm", "cell": {"a": 4.264, "c": 4.494}, "sites": [["Sc", "1a", 0, 0, 0], ["Ti", "2e", 0, 0.5, 0.5], ["Sn", "1c", 0.5, 0.5, 0], ["C", "1b", 0, 0, 0.5]]}}, "notes_on_the_results": {"notes": ["The formation energy is relative to hcp Sc (ferromagnetic in r²SCAN, unlike the real metal; the moments lower that metal by about 40 meV per Sc atom), ω-Ti (lower in r²SCAN than its usual form), grey Sn and graphite.", "DFT often gives a metal weak moments that the real one lacks, so this one's may not be real.", "In its magnetic order, a distortion strains the crystal by up to 0.3%, which is averaged out in the structure that is given."]}, "run_times": {"relaxation_and_ground_state": ["The learned potential PET-MAD, first guess at the structure, which DFT may not use (5 atoms): 21 s on 4 vCPUs (AMD EPYC).", "r²SCAN single point, 11 runs: from 6 s (5 atoms, 108 k-points, spin-polarised) to 17 s (10 atoms, 180 k-points, spin-polarised, light settings) on 4 vCPUs, summing to 1.9 min.", "r²SCAN single point, 2 runs (20 atoms, spin-polarised): 15 s (128 k-points, light settings) and 31 s (256 k-points) on 16 vCPUs (AMD EPYC).", "r²SCAN relaxation, 2 runs (5 atoms): 8 s (432 k-points, 5 steps) and 13 s (490 k-points, spin-polarised, 4 steps) on 4 vCPUs (AMD EPYC).", "r²SCAN relaxation (20 atoms, 120 k-points, spin-polarised, 7 steps): 51 s on 16 vCPUs (AMD EPYC).", "r²SCAN single point, 2 runs (10 atoms, 196 k-points, spin-polarised, light settings): 24 to 44 s each on 4 vCPUs.", "r²SCAN single point (20 atoms, 128 k-points, spin-polarised, light settings): 36 s on 16 vCPUs (AMD EPYC).", "r²SCAN relaxation, with its SCF unconverged, 2 runs (10 atoms, 216 k-points, spin-polarised): 34 to 37 s each on 16 vCPUs (AMD EPYC).", "r²SCAN relaxation, 2 runs (10 atoms, 216 k-points, spin-polarised, 5 steps): 99 s to 2.0 min each on 16 vCPUs.", "r²SCAN single point with band energies (20 atoms, 256 k-points, bands at 138 k-points, spin-polarised): 71 s on 16 vCPUs (AMD EPYC).", "r²SCAN single point with density of states (20 atoms, 64 k-points, 512-point k-mesh for the density of states, spin-polarised): 37 s on 16 vCPUs (AMD EPYC).", "r²SCAN+SOC single point with density of states (20 atoms, 64 k-points, 512-point k-mesh for the density of states): 2.5 min on 16 vCPUs (Intel Xeon).", "Together these used 3.3 vCPU-hours."]}}